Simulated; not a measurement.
{"fragment": "CH3OH", "formula": "CH4O", "face": "Mo(110)", "about": "Part of a network of reactions for the thermal atomic layer deposition of Mo on itself. The slab was cut from the crystal at rev-vdW-DF2's lattice (a = 3.149 Å), and is 6.7 Å thick, with its lowest 50% of atoms held. In rev-vdW-DF2's tests of this slab with Cl, CO and an adatom, a finer k-mesh than the energies' moved an energy of adsorption by up to 0.03 eV (1.5%), a wider cell (where the site was the same) by 0.02 eV (0.8%), and more held layers by 0.02 eV (0.9%), where the percentages are of those energies' mean size. ", "method": "Plane-wave PAW DFT. rev-vdW-DF2 made the structures and vibrations, from starts that learned potentials proposed, and r²SCAN+rVV10, optB88-vdW and RPBE are single points on those structures. optB88-vdW is close kin to rev-vdW-DF2, so their agreement shows little, and RPBE has no dispersion, so it binds large fragments too weakly. A star marks what is adsorbed. Each fragment is alone in its cell on a clean face, where a film that grows is crowded and rough. Energies are electronic, with no zero-point energy unless they say so. The slab is Mo64, with its lowest 32 atoms held, in a cell of 1.12 nm² by 25 Å, with a dipole correction. Its k-mesh is 2×2 shifted for structures and 3×3 for energies, which are extrapolated from a Gaussian smearing of 0.2 eV. Each energy had a search for lower electronic states. rev-vdW-DF2's also tested for a magnet, and the other methods have spin only where it found one. Free molecules and solids were relaxed in rev-vdW-DF2 too, in cells and meshes of their own, and each method has one cutoff for them and the slab. Atoms count as bonded within 1.22 times the sum of their covalent radii plus 0.1 Å, and hollows of different stacking aren't told apart. Wavenumbers are with the slab held still, so by the reduced mass the stretch of a bond to one of its atoms is too low, by up to about half where that atom is much the lighter.", "search": "The learned potential PET-MAD relaxed 40 starts, which were made by docking it at random sites. It then tried 16 changes to the lowest. Another learned potential relaxed 96 more starts. DFT relaxed 5 of the proposed structures.", "known_errors": ["Against 9 binding energies of H, O and small molecules on Ru, Rh and Ir, derived from measurements, the mean absolute error was 0.33 eV (29% of the mean size) in rev-vdW-DF2, 0.49 (43%) in r²SCAN+rVV10, 0.33 (29%) in optB88-vdW and 0.29 (25%) in RPBE. In rev-vdW-DF2, all of them were too strong. RPBE's error is mostly that of NH₃ and two alkanes, which it binds too weakly or not at all. In rev-vdW-DF2, 7 differences between them of over 0.2 eV (0.61 on average) were 25% off, and 100% had the right sign. So rev-vdW-DF2 missed our pass mark (0.2 eV and 25%, with differences under 50% off and 85% right in sign). Trends between faces are barely tested. No measured case had a halogen, a precursor or a large ligand, or was on Mo or a compound.", "A random 75 early fragments were searched again, about three times as hard and from another seed. In rev-vdW-DF2 that found a state over 0.1 eV lower (3% of a mean formation energy) in 6 of them, by at most 0.8 eV. The larger ones among them had had about 50 to 65 starts on PET-MAD, where later ones have 112."], "adsorption_energy_eV": {"reaction": "CH3OH(g) → CH3OH*", "rev-vdW-DF2": -0.84, "r²SCAN+rVV10": -0.96, "optB88-vdW": -0.87, "RPBE": -0.27, "range": "0.69 eV, 94% of their mean size (0.12 eV without RPBE)", "signs": "agree"}, "formation_energy_eV": {"reaction": "CH4(g) + H2O(g) → CH3OH* + H2(g)", "rev-vdW-DF2": 0.33, "r²SCAN+rVV10": 0.31, "optB88-vdW": 0.28, "RPBE": 1.01, "range": "0.73 eV, 151% of their mean size (0.05 eV without RPBE)", "signs": "agree"}, "desorption": {"about": "Whole, by detailed balance with an ideal gas, assuming that every collision sticks with no barrier, on 15 sites a nm². It may react sooner. The adsorbate's atoms vibrate harmonically on a rigid slab, with imaginary modes and those under 50 cm⁻¹ raised to that, which understates the entropy of what is loosely bound.", "°C": [200, 300, 400], "rev-vdW-DF2_zero_point_change_on_adsorbing_eV": 0.04, "free_energy_of_adsorption_at_10_Pa_eV": {"rev-vdW-DF2": [0.33, 0.56, 0.79], "r²SCAN+rVV10": [0.21, 0.44, 0.67], "optB88-vdW": [0.3, 0.53, 0.76]}, "log10_rate_constant_per_s": {"rev-vdW-DF2": [7.7, 9.1, 10.0], "r²SCAN+rVV10": [6.4, 8.0, 9.1], "optB88-vdW": [7.4, 8.8, 9.8], "range": [1.3, 1.1, 0.9]}, "unbound_at_this_structure_or_too_weakly_bound_for_a_rate_in": ["RPBE"]}, "in_rev-vdW-DF2": {"bonded": "O to 1 Mo", "bonds_to_the_slab_Å": {"O5–Mo(s)": [2.25]}, "own_bonds_Å": {"C1–H2": 1.1, "C1–H3": 1.1, "C1–H4": 1.1, "C1–O5": 1.45, "O5–H6": 0.98}, "bader_charge_e": -0.03, "bader_charges_e": {"C1": 0.43, "H2": 0.04, "H3": 0.03, "H4": 0.02, "O5": -1.11, "H6": 0.56}, "work_function_eV": {"clean": 4.84, "with_it": 4.14}, "d_band_centre_of_the_bonded_atoms_when_clean_eV": -0.21, "largest_move_of_a_slab_atom_Å": 0.11, "wavenumbers_cm-1": "47 73 100 150 186 262 428 948 1033 1125 1279 1406 1427 1441 2926 3010 3053 3502", "poses_and_their_eV_above_it_on_the_structures_mesh": [["O to 2 Mo", 0.0], ["O to 1 Mo", 0.0]], "structure_Å": "C1 0.00 0.00 3.30; H2 -0.20 -1.06 3.13; H3 0.36 0.17 4.32; H4 -0.92 0.58 3.11; O5 1.04 0.37 2.36; H6 1.33 1.30 2.52; Mo(s) 0.96 0.23 0.11"}, "run_times": ["a search for a fragment's poses with the learned potential PET-MAD (70 atoms): 112 s on 16 vCPUs (AMD EPYC).", "relaxations with a learned potential, and not DFT (70 atoms): 35 s on one shared H100.", "rev-vdW-DF2 relaxation of a slab, 6 runs (64 to 70 atoms): 29 to 183 s each on 16 vCPUs (AMD EPYC).", "rev-vdW-DF2 single point on a slab, with a search for lower electronic states, 4 runs (64 to 70 atoms): 20 to 354 s each on 16 vCPUs (AMD EPYC).", "r²SCAN+rVV10 single point on a slab, with a search for lower electronic states, 2 runs (64 to 70 atoms): 148 to 166 s each on 16 vCPUs (AMD EPYC).", "optB88-vdW single point on a slab, with a search for lower electronic states, 2 runs (64 to 70 atoms): 41 to 50 s each on 16 vCPUs (AMD EPYC).", "RPBE single point on a slab, with a search for lower electronic states, 2 runs (64 to 70 atoms): 45 s each on 16 vCPUs (AMD EPYC).", "rev-vdW-DF2 force constants of an adsorbate by finite differences in the DFT code (70 atoms): 515 s on 16 vCPUs (AMD EPYC)."]}